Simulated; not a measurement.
{"formula": "Ag8SnSe6", "space_group": "Pmn2_1", "property": "band gap under pressure", "method": {"name": "r²SCAN, from cells of slightly less and more volume with the shape and atoms relaxed, at 0 K", "program": "dft", "known_error": "In our tests of r²SCAN on nine mostly stiff crystals without moments, the gap's dE/d ln V was on average 1.0 eV from the measured one and its dE/dP 7 meV per GPa, though a soft crystal's error per GPa can be many times that."}, "notes": ["The slopes leave out spin–orbit coupling, which can change them.", "The remaining notes are on the crystal's structure and ground state.", "r²SCAN puts Cu's and Ag's filled d levels too high, so such a compound's gap is typically 0.6 to 1.1 eV too narrow, and can close."], "caution": "The crystal's structure or ground state is in some doubt; see the notes after the results.", "structure": {"cell": {"a": 8.057, "b": 7.843, "c": 11.028}, "sites": [["Ag", "2a", 0, 0.1224, 0], ["Ag", "2a", 0, 0.2096, 0.4288], ["Ag", "4b", 0.2181, 0.6663, 0.0978], ["Ag", "4b", 0.212, 0.612, 0.8244], ["Ag", "4b", 0.1921, 0.0338, 0.2226], ["Sn", "2a", 0, 0.7486, 0.475], ["Se", "2a", 0, 0.3128, 0.2031], ["Se", "2a", 0, 0.5007, 0.6225], ["Se", "2a", 0, 0.7915, 0.9561], ["Se", "2a", 0, 1.0051, 0.613], ["Se", "4b", 0.2405, 0.2538, 0.8479]], "relaxed_in": "r²SCAN", "starting_structure": "a measured one from the Crystallography Open Database"}, "values": {"gap_slope_with_pressure_meV_per_GPa": 27.7, "gap_slope_with_log_volume_eV": -1.13, "least_direct_gap_slope_with_log_volume_eV": -1.26, "hydrostatic_bulk_modulus_GPa": 40.8}, "ground_state": {"method": "r²SCAN", "program": "dft", "energy_above_hull_meV_per_atom": 0, "band_gap_eV": 0.37, "band_gap_with_spin_orbit_eV": 0.35, "magnetic_order": "none"}, "notes_on_the_results": {"notes": ["With 1% less and more volume (steps of 0.01 in ln V), and the shape and atoms relaxed, the pressure changes by +0.42 and −0.39 GPa, which is a bulk modulus of 40.8 GPa. Each 1% of volume changes a by 0.21%, b by 0.36% and c by 0.43%.", "The r²SCAN gap changes by +11 meV when squeezed and by −12 meV when stretched, so dE/d ln V is −1.13 eV and dE/dP is 27.7 meV per GPa.", "The least direct gap changes by +13 meV when squeezed and by −12 meV when stretched, so its dE/d ln V is −1.26 eV and its dE/dP is 31.0 meV per GPa.", "The remaining notes are on the crystal's structure and ground state.", "The crystal's relaxation moved far from the starting structure."]}, "run_times": {"this_property": ["r²SCAN relaxation in a fixed cell, 8 runs (30 atoms, 72 k-points): from 47 s (1 step) to 2.1 min (5 steps) on 16 vCPUs (AMD EPYC), summing to 12 min.", "r²SCAN single point with band energies, 3 runs (30 atoms, 36 k-points, bands at 42 k-points): 45 to 54 s each on 16 vCPUs (AMD EPYC), summing to 2.5 min.", "Together these used 3.7 vCPU-hours."]}}